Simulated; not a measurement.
{"formula": "CsMoO(P2O7)", "space_group": "P2_1/c", "property": "electric field gradients and quadrupole couplings", "method": {"name": "r²SCAN+U (U = 2.7 eV on Mo)", "program": "dft", "known_error": "In our tests on 74 crystals, none a known magnet or with a U, 83 quadrupole couplings lay typically 10% from the measured ones, but small ones can be far off, and in four salts with nearly degenerate d orbitals Fe's Mössbauer splittings were mostly 1.6 to 3 times too large."}, "notes": ["The gradients are for atoms at rest. Vzz is the tensor's principal value of largest size. A coupling is the size of eQVzz/h, for the isotope's tabulated quadrupole moment Q (Stone, IAEA, INDC(NDS)-0833, 2021). A site's number counts its element's sites in the structure's order.", "The gradients are those of the magnetic state, whose order, uneven filling of the orbitals or slight distortion can give a site a gradient or an asymmetry that the structure's symmetry forbids. Where it makes a site's atoms differ, the largest is given. An NQR line leaves out the hyperfine field of that order, which would split it.", "The remaining notes are on the crystal's structure and ground state.", "The gap in r²SCAN+U may be too narrow, but a U on Mo or W can also open a gap in a crystal that is really a metal.", "r²SCAN+U can choose the wrong magnetic order, or give one to a crystal that really has none.", "A U can give moments to a compound with one d electron that really has none, as it does the metal SrVO₃, and VO₂, whose ions really pair."], "caution": "Some of these results are doubtful; see the notes after them.", "values": {"sites": {"Cs": {"Vzz_1e21_V_per_m2": 6.01, "asymmetry": 0.49, "isotope": "133Cs", "quadrupole_coupling_size_MHz": 0.499, "highest_NQR_line_MHz": 0.104}, "Mo": {"Vzz_1e21_V_per_m2": 5.29, "asymmetry": 0.54, "isotope": "95Mo", "quadrupole_coupling_size_MHz": 2.81, "highest_NQR_line_MHz": 0.802}, "P1": {"Vzz_1e21_V_per_m2": 5.53, "asymmetry": 0.88}, "P2": {"Vzz_1e21_V_per_m2": 5.04, "asymmetry": 0.44}, "O1": {"Vzz_1e21_V_per_m2": 13.5, "asymmetry": 0.32, "Vzz_axis": "at 20° to its shortest bond (to P)", "isotope": "17O", "quadrupole_coupling_size_MHz": 8.36, "highest_NQR_line_MHz": 2.46}, "O2": {"Vzz_1e21_V_per_m2": 7.24, "asymmetry": 0.07, "Vzz_axis": "towards a neighbouring P", "isotope": "17O", "quadrupole_coupling_size_MHz": 4.48, "highest_NQR_line_MHz": 1.34}, "O3": {"Vzz_1e21_V_per_m2": 10.2, "asymmetry": 0.22, "Vzz_axis": "towards a neighbouring P", "isotope": "17O", "quadrupole_coupling_size_MHz": 6.33, "highest_NQR_line_MHz": 1.88}, "O4": {"Vzz_1e21_V_per_m2": 10.7, "asymmetry": 0.3, "Vzz_axis": "towards a neighbouring P", "isotope": "17O", "quadrupole_coupling_size_MHz": 6.61, "highest_NQR_line_MHz": 1.95}, "O5": {"Vzz_1e21_V_per_m2": 9.53, "asymmetry": 0.35, "Vzz_axis": "at 14° to its shortest bond (to P)", "isotope": "17O", "quadrupole_coupling_size_MHz": 5.9, "highest_NQR_line_MHz": 1.73}, "O6": {"Vzz_1e21_V_per_m2": 11.1, "asymmetry": 0.13, "Vzz_axis": "towards a neighbouring P", "isotope": "17O", "quadrupole_coupling_size_MHz": 6.88, "highest_NQR_line_MHz": 2.06}, "O7": {"Vzz_1e21_V_per_m2": 8.85, "asymmetry": 0.36, "Vzz_axis": "towards a neighbouring P", "isotope": "17O", "quadrupole_coupling_size_MHz": 5.48, "highest_NQR_line_MHz": 1.6}, "O8": {"Vzz_1e21_V_per_m2": -4.59, "asymmetry": 0.2, "Vzz_axis": "towards a neighbouring Mo", "isotope": "17O", "quadrupole_coupling_size_MHz": 2.84, "highest_NQR_line_MHz": 0.845}}}, "structure": {"cell": {"a": 5.16, "b": 11.869, "c": 12.99, "beta": 111.51}, "sites": [["Cs", "4e", 0.2193, 0.1557, 0.4497], ["Mo", "4e", 0.4507, 0.5492, 0.6895], ["P", "4e", 0.0418, 0.6719, 0.8069], ["P", "4e", 0.1388, 0.6006, 0.4165], ["O", "4e", 0.1296, 0.6975, 0.33], ["O", "4e", 0.1483, 0.6046, 0.91], ["O", "4e", 0.161, 0.0684, 0.1014], ["O", "4e", 0.1617, 0.6435, 0.7184], ["O", "4e", 0.279, 0.1783, 0.7486], ["O", "4e", 0.2876, 0.5065, 0.3817], ["O", "4e", 0.2894, 0.6444, 0.5322], ["O", "4e", 0.4453, 0.5278, 0.1944]], "relaxed_in": "r²SCAN+U (U = 2.7 eV on Mo)", "starting_structure": "a measured one from the Crystallography Open Database"}, "ground_state": {"method": "r²SCAN+U", "program": "dft", "energy_above_hull_meV_per_atom": 0, "magnetic_order": "antiferromagnetic"}, "notes_on_the_results": {"notes": ["By Löwdin's projections, O1's p orbital along the axis of Vzz holds 1.48 electrons, and the two across it 1.81 each on average; O4's p orbital along the axis of Vzz holds 1.53 electrons, and the two across it 1.78 each on average; O6's p orbital along the axis of Vzz holds 1.53 electrons, and the two across it 1.79 each on average. These counts move charge from anions to cations, so they compare only between sites with like neighbours, and to about 0.03 electron. In our tests such counts followed large changes of a gradient, but not always those of about 10%.", "Where the asymmetry is near 1, Vzz's sign and axis say little.", "The remaining notes are on the crystal's structure and ground state.", "The electrons with a U may settle in several states, and this is the lowest that a search found in this cell."]}, "run_times": {"this_property": ["r²SCAN+U single point with electric field gradients (96 atoms, 36 k-points, spin-polarised): 4.5 min on 16 vCPUs (AMD EPYC).", "r²SCAN+U single point (96 atoms, 36 k-points, spin-polarised): 5.4 min on 16 vCPUs (AMD EPYC).", "Together these used 2.6 vCPU-hours."]}}